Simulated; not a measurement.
{"formula": "EuMg(CO3)2", "space_group": "R-3", "property": "refractive index and optical absorption", "method": {"name": "r²SCAN by independent particles, moved to HSE06's gap, without excitons, local fields, phonons or spin–orbit coupling", "program": "dft", "known_error": "We have no test on magnets, and in our tests on 54 other crystals with direct gaps over 1.2 eV, it missed the refractive index measured below the gap by 3% on average."}, "notes": ["The onsets share the error of HSE06's gap. In our tests on three rock-salt chalcogenides of divalent europium, HSE06's gap was 1 to 1.5 eV narrower than the measured one, and we have no test on its other compounds.", "Coordinates of k are in the reciprocal axes of the conventional cell.", "The remaining notes are on the crystal's structure and ground state.", "r²SCAN can make the volume of a compound of divalent Eu 5% too small.", "r²SCAN puts europium's filled 4f states too high, so the real gap may be much wider than r²SCAN's.", "r²SCAN can choose the wrong magnetic order, or give one to a crystal that really has none."], "caution": "Some of these results are doubtful; see the notes after them.", "values": {"refractive_index_at_long_wavelengths": 1.68, "electronic_permittivity": 2.82, "refractive_index_at_589_nm": 1.71, "refractive_index_at_589_nm_by_polarisation": {"across c": 1.76, "along c": 1.61}, "birefringence_at_long_wavelengths": 0.146, "birefringence_at_589_nm": 0.151, "abbe_number": 27, "onset_of_direct_absorption_at_1_per_μm_eV": 3.41, "onset_above_band_gap_eV": 0.09, "onset_of_direct_absorption_at_10_per_μm_eV": 3.89, "direct_absorption_at_589_nm_per_μm": 0, "efficiency_of_an_ideal_solar_cell_0.5_μm_thick_by_direct_absorption_percent": 1.6}, "structure": {"cell": {"a": 4.91, "c": 16.433}, "sites": [["Eu", "3a", 0, 0, 0], ["Mg", "3b", 0, 0, 0.5], ["C", "6c", 0, 0, 0.2398], ["O", "18f", 0.0467, 0.4401, 0.9081]], "relaxed_in": "r²SCAN", "starting_structure": "a calculated one from the Open Quantum Materials Database"}, "ground_state": {"method": "r²SCAN", "program": "dft", "energy_above_hull_meV_per_atom": 13, "magnetic_order": "ferromagnetic", "kind_of_order_is_decided_in_this_method": false}, "notes_on_the_results": {"notes": ["Every transition is moved up by 2.26 eV, which makes the least direct gap 3.35 eV, as in HSE06. The band gap in HSE06 is 3.33 eV, and without phonons nothing is absorbed between the two.", "The transition across r²SCAN's least direct gap, at the zone-boundary point k = (0, 0, 1.5), is weak: its Kane energy 2|p|²/m is 0.09 eV, as a mean over polarisations (0.03 across c and 0.20 along c). That is summed over the 3 transitions within about 0.03 eV of the lowest. No transition at that point up to 3.0 eV higher has a mean Kane energy of 1 eV.", "Some polarisation reaches 1 per μm at 3.39 eV, and at 3.47 eV all of them do, a spread of 0.08 eV. By axis, it is first reached at 3.47 eV across c and 3.39 eV along c.", "Up to 10 eV, the mean ε₂, smoothed by 0.1 eV, has peaks of 1.6 at 4.1 eV, 1.3 at 5.4 eV and 0.48 at 7.9 eV.", "The shift exceeds the gap that it corrects, so the strength of the absorption near the edge is uncertain. Where that absorption is strong, the index is uncertain too, even at long wavelengths. In a magnet one shift for all transitions is crude, and those within an ion's own shell, which colour many such crystals, are missing. Local fields, which are strong in a molecule or a molecular ion, would lower the index most along its bonds, and can halve the birefringence, though they hardly changed a carbonate's. r²SCAN misplaces the f levels of Eu, so the transitions from or to them are unreliable.", "The remaining notes are on the crystal's structure and ground state.", "The magnetic order is undecided, since the lowest states are too close to rank with confidence.", "The gap depends on the order: in r²SCAN and on the same k-points, another state, with opposed spins and no net moment, has a gap that is 0.11 eV wider."]}, "run_times": {"this_property": ["HSE06 single point with band energies (10 atoms, 81 k-points, bands at 4 k-points, spin-polarised): 17 s on 16 vCPUs (AMD EPYC).", "r²SCAN single point with independent-particle optics (10 atoms, 8×8×8 k-mesh, 78 bands, k·p interpolation between the k-points, spin-polarised): 38 s on 16 vCPUs (Intel Xeon).", "r²SCAN single point with independent-particle optics (10 atoms, 8×8×8 k-mesh, 1 k-point for the optics, 26 empty bands, spin-polarised): 35 s on 16 vCPUs (Intel Xeon).", "Together these used 24 vCPU-minutes."]}}